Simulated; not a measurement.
{"formula": "NaAg2AlF8", "space_group": "C2/m", "property": "a calculation that gave no result", "of": {"calculation": "magnetocrystalline anisotropy", "settings": {"functional": "r2SCAN", "self-consistent": false}}, "method": {"name": "magnetocrystalline anisotropy, for the crystal as relaxed in r²SCAN", "program": "dft"}, "notes": ["The remaining notes are on the crystal's structure and ground state.", "r²SCAN can choose the wrong magnetic order, or give one to a crystal that really has none."], "caution": "The crystal's structure or ground state is in some doubt; see the notes after the results.", "structure": {"cell": {"a": 7.07, "b": 6.788, "c": 6.688, "beta": 95.34}, "sites": [["Na", "2a", 0, 0, 0], ["Ag", "4i", 0.4781, 0, 0.7384], ["Al", "2c", 0, 0, 0.5], ["F", "4i", 0.2587, 0, 0.5057], ["F", "4i", 0.3123, 0, 0.0334], ["F", "8j", 0.0114, 0.1813, 0.6991]], "relaxed_in": "r²SCAN", "starting_structure": "a calculated one from the Alexandria database"}, "ground_state": {"method": "r²SCAN", "program": "dft", "energy_above_hull_meV_per_atom": 51, "magnetic_order": "antiferromagnetic"}, "notes_on_the_results": {"notes": ["The anisotropy is not settled, since second variation couldn't be solved, and self-consistent runs alone aren't made for an order of so low a symmetry. The finest k-mesh has 40 points, with a smearing of 0.05 eV.", "The remaining notes are on the crystal's structure and ground state.", "Without a U, the gap in r²SCAN of a compound with moments on an open d shell can be several times too narrow."]}, "run_times": {"this_calculation": ["r²SCAN single point with force-theorem magnetic anisotropy, stopped by an error (24 atoms, 40 k-points, spin-polarised): 42 s on 16 vCPUs (Intel Xeon).", "r²SCAN single point (24 atoms, 40 k-points, spin-polarised): 17 s on 16 vCPUs (Intel Xeon).", "pymatgen, Ewald sums of magnetic dipoles: 1 s on 4 vCPUs (AMD EPYC).", "Together these used 16 vCPU-minutes."]}}